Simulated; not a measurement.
{"formula": "ScFeGe", "space_group": "P4/nmm", "property": "magnetocrystalline anisotropy and orbital moments", "method": {"name": "r²SCAN with spin–orbit coupling, in the projected form, by second variation, summed by tetrahedra, without the spins' canting", "program": "dft", "known_error": "On 20 ferromagnetic metals in our tests, given their measured structures and orders, it had the measured easy direction for 16 and the anisotropy constant within a factor of two for 10, but another order can reverse its sign. r²SCAN has no unique form for spins that can tilt. On 60 random magnets with small cells, in the DFT code but with smearing, older PAW data and coarser k-meshes, the spin–orbit part in its multicollinear form, which we trust less, differed from the projected form's by a median of 21%, and had the other sign for 6."}, "notes": ["These values belong to the calculated collinear order, which may well not be the real one, and another order would have others.", "The anisotropy is for 0 K, and includes the dipolar energy. We haven't tested the orbital moments against measurements.", "The remaining notes are on the crystal's structure and ground state.", "r²SCAN puts the magnetic metals Cr, Fe and Co too low in energy beside many of their compounds, so one that has been made can seem unstable, most of all where that element is among its competing phases.", "r²SCAN can give a metal moments that are too large, or that the real one lacks, and can choose the wrong order."], "caution": "The crystal's structure or ground state is in some doubt; see the notes after the results.", "structure": {"origin_choice": 2, "cell": {"a": 3.808, "c": 6.876}, "sites": [["Sc", "2c", 0.25, 0.25, 0.3349], ["Fe", "2a", 0.75, 0.25, 0], ["Ge", "2c", 0.25, 0.25, 0.7507]], "relaxed_in": "r²SCAN", "starting_structure": "a calculated one from the Alexandria database"}, "values": {"anisotropy_constant_MJ_per_m3": -0.29, "anisotropy_energy_meV_per_magnetic_atom": -0.091, "easy_plane_at_right_angles_to": "c", "direction_is_clear_of_the_k_point_error": true, "orbital_moments_μB": {"spins along c": {"Fe": 0.057}, "spins along a": {"Fe": 0.059}}}, "ground_state": {"method": "r²SCAN", "program": "dft", "energy_above_hull_meV_per_atom": 4, "magnetic_order": "antiferromagnetic", "kind_of_order_is_decided_in_this_method": false}, "notes_on_the_results": {"notes": ["In the calculated order, spins are parallel out to 6.02 Å, and opposed in half of the Fe–Fe pairs at 6.88 Å and in half at 7.38 Å. The real crystal's pattern can be another.", "Spin–orbit coupling is added to the collinear state by second variation. In r²SCAN the spin moments within atomic spheres are Sc ±0.08 and ±0.02; Fe ±2.86 μB.", "The spins lie in the plane at right angles to c. Along c they cost 0.091 meV per magnetic atom more, so K = −0.292 MJ/m³, to within about 0.001 from the k-points and how they are summed.", "In meV per magnetic atom, the energy along a less that along c is made of +0.047 from spin–orbit coupling in second variation with smearing, +0.000 from removing the smearing and −0.137 from the dipolar fields between the atoms (without a sample's shape). Half the change in each element's spin–orbit energy is Sc −0.001, Fe +0.069, Ge −0.023. That splits what two elements cause together equally between them, and would add up to the first part if second order were exact.", "Orbital moments are means over a site's atoms, projected on orthogonalised (Löwdin) atomic orbitals, in second variation, and positive where parallel to the atom's spin.", "The dipolar part is summed over the spin density of the run without spin–orbit coupling. It leaves out each atom's field on itself, taking an atom to be all the points that lie nearest to it. With touching spheres as the atoms, it would be −0.134 meV per magnetic atom, in place of −0.137.", "In its projected form, r²SCAN sees the spin density only along the direction that is being tested, so a tilt of the spins away from that direction has no exchange field. Symmetry lets the spins cant when they lie along some of these directions. The projected form leaves out the energy of that canting, which can exceed the whole anisotropy, and reverse its sign.", "The finest k-mesh has 784 points. The directions' energies are summed on it by tetrahedra, which have no smearing but converge more slowly with the k-mesh. The density, the spin and orbital moments and the elements' shares have a Gaussian smearing of 0.1 eV. The PAW data and the cutoff, of 561 eV, are the defaults of the DFT code.", "The remaining notes are on the crystal's structure and ground state.", "The magnetic order is undecided, since the lowest states are too close to rank with confidence."]}, "run_times": {"this_property": ["r²SCAN single point (24 atoms, 98 k-points, spin-polarised): 54 s on 8 vCPUs (Intel Xeon).", "NumPy and SciPy, dipolar sum over the spin density: 15 s on 8 vCPUs (Intel Xeon).", "r²SCAN single point with force-theorem magnetic anisotropy, continued from the converged state, 2 runs (24 atoms, 98 k-points, spin-polarised): 2.6 min and 6.8 min (784-point k-mesh for the non-self-consistent bands) on 8 vCPUs (Intel Xeon).", "Together these used 84 vCPU-minutes."]}}